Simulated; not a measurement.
{"formula": "BaSr2Ga", "space_group": "Cmcm", "property": "Bader charges", "method": {"name": "r²SCAN, with Bader's analysis of the density", "program": "our DFT code", "known_error": "In our tests on over 100 crystals, our DFT code's and VASP's mean charges of an element differed by 0.01 e in the median, and by about 0.3 e at most, in perchlorates, where our DFT code's match a calculation with all the electrons."}, "notes": ["A Bader charge is not an oxidation state: in a salt it's usually smaller, and in an alloy it also counts how the atoms share the space.", "Our own script averages the atoms' charges, and gives any maximum of the density on a bond between two like atoms of a non-metal or metalloid to those atoms.", "Electrons between the atoms, as in an electride, count as an atom's unless the density has a maximum there."], "caution": "The crystal's structure or ground state is in some doubt; see the notes after the results.", "values": {"mean_charges_e": {"Ba": 0.87, "Sr": 0.91, "Ga": -2.69}, "mean_basin_volumes_Å3": {"Ba": 42.1, "Sr": 33.1, "Ga": 65.4}}, "structure": {"cell": {"a": 5.71, "b": 13.974, "c": 8.708}, "sites": [["Ba", "4c", 0, 0.0499, 0.25], ["Sr", "8f", 0, 0.3377, 0.0379], ["Ga", "4c", 0, 0.8074, 0.25]], "relaxed_in": "r²SCAN", "starting_structure": "a calculated one from the Alexandria database"}, "ground_state": {"method": "r²SCAN", "program": "our DFT code", "energy_above_hull_meV_per_atom": 29, "magnetic_order": "ferromagnetic", "kind_of_order_is_decided_in_this_method": false}, "notes_on_the_results": {"notes": ["The remaining notes are on the crystal's structure and ground state.", "The magnetic order is undecided, since a rougher run with opposed spins, which are slight within the atomic spheres, ended near or below parallel spins and wasn't followed up. DFT often gives a metal weak moments that the real one lacks, so this one's may not be real."]}, "run_times": {"this_property": ["Our DFT code, r²SCAN single point with Bader charges (8 atoms, 300 k-points, spin-polarised): 40 s on 16 vCPUs (Intel Xeon)."]}}